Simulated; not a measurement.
{"formula": "In4Se3S2", "space_group": "C2/m", "property": "Seebeck coefficient against doping and temperature", "of": {"carriers": "electrons"}, "method": {"name": "Boltzmann equation at a constant relaxation time, on HSE06's bands with spin–orbit coupling, as our own script fitted them to its levels and r²SCAN's", "program": "The DFT code and BoltzTraP2 26.3.1", "known_error": "In our tests on five undoped semimetals at 300 K, it had the wrong sign in two, and missed the measured coefficients by 8 to 79 μV/K, while it gave another, Fe₂VAl, a false gap of about 1 eV. In later tests with the DFT code on ScAs and WSi₂, whose bands overlap by over 1 eV, it had the right signs, and missed their small coefficients by up to 7 μV/K. Our only test on a doped crystal whose bands overlap by over 0.1 eV in r²SCAN was Cu₃SbSe₄, which is really a semiconductor, and there it missed measured coefficients by up to 370 μV/K."}, "notes": ["Each mass is that of one parabolic band with as many electrons and the same conductivity or Seebeck coefficient. Those are of the electrons alone, and count the undoped crystal's own among them.", "The values without an axis are for grains of all orientations side by side. In so low a symmetry the axes are the conductivity's principal ones, which are found anew at each doping and temperature.", "While one sign of carrier conducts, the coefficient depends on how the relaxation time changes with energy, and not on its length. The second set of values has scattering in proportion to the density of states, which in doped crystals missed measurements by more, nearly always falling short, and sometimes had the wrong sign. Among undoped semimetals it had the measured sign in CoSi, NbP, NbAs, TaAs and ScAs, but on r²SCAN's bands not in Fe₂VAl.", "Doping only moves the Fermi level in the static crystal's bands, which is crude at 10²¹ per cm³. Phonon drag and polarons are left out, and whether the crystal can be so doped or so heated isn't calculated."], "caution": "Some of these results are doubtful; see the notes after them.", "values": {"seebeck_coefficient_microvolt_per_K": null}, "structure": {"cell": {"a": 13.276, "b": 3.928, "c": 9.777, "beta": 120.74}, "sites": [["In", "4i", 0.2048, 0, 0.3176], ["In", "4i", 0.3993, 0, 0.1067], ["Se", "2a", 0, 0, 0], ["Se", "4i", 0.1943, 0, 0.7908], ["S", "4i", 0.3886, 0, 0.6094]], "relaxed_in": "r²SCAN+rVV10", "starting_structure": "a calculated one from the Alexandria database"}, "ground_state": {"method": "r²SCAN+rVV10", "program": "dft", "energy_above_hull_meV_per_atom": 57, "magnetic_order": "none"}, "notes_on_the_results": {"notes": ["The interpolation misses further points by about 16 meV, which is more than our check allows. So the figures are only a guide, and aren't counted as this crystal's values.", "The bands are r²SCAN's, corrected by a fit to HSE06's own levels at 53 k-points. Near the edges the fit misses a point that is left out of it by about 10 meV, on average.", "The bands have an overlap of 1.78 eV, against an overlap of 1.62 eV in r²SCAN with spin–orbit coupling. A narrow gap or an overlap can change much with the method, and these results with it. HSE06 was made self-consistent on a thin k-mesh, which can widen a narrow gap by about 0.05 eV.", "Within 0.3 eV of their bottom, the conduction bands have minima at a point near k = (0, 0.48, 0) (2 valleys), at a point near k = (0.26, 0.5, −0.36) (4 valleys, 0.09 eV higher) and at a point near k = (0.99, 0.47, −0.5) (2 valleys, 0.19 eV higher). Here k is in the reciprocal axes of the conventional cell. Valleys with a barrier of under 15 meV between them count as one.", "BoltzTraP2 interpolated the bands from 634 k-points that symmetry leaves distinct, and misses further points in and around the overlap by about 16 meV.", "If the real crystal has a gap, even HSE06 may leave it too narrow or closed, since the structure was relaxed without one, which can move the bonds that set it.", "The undoped crystal's own electrons and holes change the coefficient by 10 μV/K or more up to 10²¹ per cm³ at 300 K, up to 10²¹ at 600 K and up to 10²¹ at 900 K, and the second set's often at heavier doping and lower temperature too. Those values hang on the overlap, and on giving electrons and holes the same relaxation time.", "The undoped values hang on the overlap, and the coefficient above all on the assumption that electrons and holes have the same relaxation time. At 600 and 900 K the two sets disagree even in its sign, so the bands alone don't settle it.", "The highest power factor is sought among the dopings of 10¹⁷ to 10²¹ per cm³ that give the coefficient the carriers' own sign, and leave the Fermi level within 0.5 eV of the overlap. At 300, 600 and 900 K it is still rising at one of those limits. At 300, 600 and 900 K its coefficient is under 100 μV/K in size, so the carriers' own conduction of heat would leave a poor thermoelectric."]}, "run_times": {"this_property": ["r²SCAN single point (9 atoms, 48 k-points): 9 s on 4 vCPUs (AMD EPYC).", "r²SCAN single point (9 atoms, 432 k-points): 9 s on 16 vCPUs (AMD EPYC).", "r²SCAN single point with band energies (9 atoms, 200 k-points, bands at 283 k-points): 16 s on 16 vCPUs (AMD EPYC).", "r²SCAN+SOC single point with band energies, 11 runs (9 atoms, 240 k-points): from 16 s (bands at 13 k-points) to 41 s (bands at 131 k-points) on 16 vCPUs (AMD EPYC), summing to 5.5 min.", "Gaussian-process model of a hybrid's correction to the bands, 4 runs: 1 to 2 s each on 4 vCPUs (AMD EPYC), summing to 5 s.", "HSE06+SOC single point with band energies, 3 runs (9 atoms, 24 k-points, light settings): from 86 s (bands at 12 k-points) to 1.7 min (bands at 18 k-points) on 16 vCPUs (AMD EPYC), summing to 4.6 min.", "BoltzTraP2, band interpolation and Boltzmann transport (9 atoms, 6 bands, 634 irreducible k-points): 32 s on 4 vCPUs (AMD EPYC).", "BoltzTraP2, band interpolation and search for valleys (9 atoms, 6 bands, 634 irreducible k-points): 26 s on 4 vCPUs (AMD EPYC).", "Together these used 2.9 vCPU-hours."]}}